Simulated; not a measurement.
{"formula": "YAlGe", "space_group": "Cmcm", "property": "Bader charges", "method": {"name": "r²SCAN, with Bader's analysis of the density", "program": "our DFT code", "known_error": "In our tests on over 100 crystals, our DFT code's and VASP's mean charges of an element differed by 0.01 e in the median, and by about 0.3 e at most, in perchlorates, where our DFT code's match a calculation with all the electrons."}, "notes": ["A Bader charge is not an oxidation state: in a salt it's usually smaller, and in an alloy it also counts how the atoms share the space.", "Our own script averages the atoms' charges, and gives any maximum of the density on a bond between two like atoms of a non-metal or metalloid to those atoms.", "Electrons between the atoms, as in an electride, count as an atom's unless the density has a maximum there."], "caution": "The crystal's structure or ground state is in some doubt; see the notes after the results.", "structure": {"cell": {"a": 4.037, "b": 10.475, "c": 5.753}, "sites": [["Y", "4c", 0, 0.3105, 0.25], ["Al", "4a", 0, 0, 0], ["Ge", "4c", 0, 0.6055, 0.25]], "relaxed_in": "r²SCAN", "starting_structure": "a measured one from the Crystallography Open Database"}, "values": {"mean_charges_e": {"Y": 1.56, "Al": 0.55, "Ge": -2.11}, "mean_basin_volumes_Å3": {"Y": 16.2, "Al": 15.7, "Ge": 29.0}}, "ground_state": {"method": "r²SCAN", "program": "our DFT code", "energy_above_hull_meV_per_atom": 0, "magnetic_order": "none"}, "notes_on_the_results": {"notes": ["The remaining notes are on the crystal's structure and ground state.", "Learned potentials relaxed some other structures of this formula and put them higher, and DFT didn't calculate them, so one may still be lower."]}, "run_times": {"this_property": ["Our DFT code, r²SCAN single point with Bader charges (6 atoms, 756 k-points): 21 s on 4 vCPUs (Intel Xeon)."]}}